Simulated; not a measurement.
{"formula": "TbNiSn", "space_group": "Pnma", "property": "orbital make-up of the electronic states", "method": {"name": "r²SCAN, with Löwdin's projections of the states", "program": "our DFT code", "known_error": "In our tests on 61 crystals, our DFT code and VASP agreed within 0.05 eV on a centre and 1 point on a share nine times in ten, but another choice of orbitals often changes a share by 10 to 60% of itself, and typically moves a centre by 0.1 eV, or by 0.3 for an early metal's d and 0.7 for a metal's p."}, "notes": ["Our DFT code projects the states on free atoms' orbitals, made orthogonal by Löwdin's method, and our own script averages over energy, so counts and shares are approximate.", "A shell's centre is the mean energy of the middle 80% of its filled states, over all its element's atoms, and its marks are the means around their 10% and 90% points. Its count includes its share of the bonds, so a formally empty shell has one too.", "Energies are from the Fermi level, and states are counted down to −12 eV, or −17 for Tb 5d, Sn 5s and Sn 5p. A shell may have gaps between its marks, so its centre is a mean and needn't be a level. Weight in a distant band can pull a mark far out, and the centre too.", "Densities of states are of both spins, and are converged to about 5%, except beside narrow peaks and in dips. Those at the Fermi level are averaged over about 0.1 eV, so beside a steep edge they take in its tail.", "The rest of the states lies in shells that aren't named, such as most elements' outer s, or in no orbital, as between the atoms. Most metals' empty p shells aren't projected on, so their neighbours' counts and shares take in part of that weight.", "The d shell of Tb is wide enough to take in part of the neighbours' states, so its weight in the filled states and at the Fermi level can be too high.", "These states are calculated without spin–orbit coupling, which would split Sn 5p.", "The remaining notes are on the crystal's structure and ground state.", "Tb is calculated as trivalent, with its 4f electrons held in the core, so their moment and levels are left out. Its PAW file is pslibrary's, regenerated with an added f projector that was set by agreement with VASP.", "The ground state's values with spin–orbit coupling are our DFT code's without it, plus the changes that VASP finds in r²SCAN, since our DFT code can't add it with our PAW files that hold 4f electrons in the core."], "caution": "The crystal's structure or ground state is in some doubt; see the notes after the results.", "structure": {"cell": {"a": 7.164, "b": 4.457, "c": 7.628}, "sites": [["Tb", "4c", 0.0148, 0.25, 0.2019], ["Ni", "4c", 0.3017, 0.25, 0.915], ["Sn", "4c", 0.189, 0.25, 0.5873]], "relaxed_in": "r²SCAN", "starting_structure": "a calculated one from the Materials Project"}, "values": {"filled_shells": {"Tb 5d": {"electrons_per_atom": 2.2, "centre_eV": -2.32, "lower_mark_eV": -6.5, "upper_mark_eV": -0.4}, "Ni 3d": {"electrons_per_atom": 8.9, "centre_eV": -1.67, "lower_mark_eV": -2.6, "upper_mark_eV": -0.8}, "Sn 5s": {"electrons_per_atom": 1.3, "centre_eV": -7.83, "lower_mark_eV": -9.0, "upper_mark_eV": -4.7}, "Sn 5p": {"electrons_per_atom": 3.1, "centre_eV": -2.64, "lower_mark_eV": -4.6, "upper_mark_eV": -0.6}}, "states_at_the_fermi_level_per_eV_per_atom": 0.56, "mean_states_per_eV_per_atom_in_ranges_from_the_fermi_level": {"−1.5 to 0 eV": 1.15, "−0.3 to 0 eV": 0.66, "0 to 0.3 eV": 0.43, "0 to 1.5 eV": 0.5}, "shares_at_the_fermi_level_percent": {"Tb 5d": 35, "Ni 3d": 33, "Sn 5p": 24, "Sn 5s": 1, "the rest": 7}, "states_at_the_fermi_level_per_eV_per_atom_of_its_element": {"Tb 5d": 0.58, "Ni 3d": 0.55, "Sn 5s": 0.023, "Sn 5p": 0.41}}, "ground_state": {"method": "r²SCAN", "program": "our DFT code", "energy_above_hull_meV_per_atom": 0, "magnetic_order_without_4f_moments": "none"}, "notes_on_the_results": {"notes": ["Within 1.5 eV of the Fermi level the density of states, per eV and atom and averaged over about 0.1 eV, is highest (3.38) at the lower end of that range. Within 1.5 eV of the Fermi level it is lowest (0.32) at +0.45 eV.", "The remaining notes are on the crystal's structure and ground state.", "Learned potentials relaxed some other structures of this formula and put them higher, and DFT didn't calculate them, so one may still be lower."]}, "run_times": {"this_property": ["Our DFT code, r²SCAN single point with density of states (12 atoms, 200 k-points, 1,215-point k-mesh for the density of states): 29 s on 16 vCPUs (AMD EPYC)."]}}